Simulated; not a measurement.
{"series": "Core levels after adsorption of Hf(OEt)4 on hydroxylated crystalline oxides", "what_changes": "the oxide", "about": "These values are gathered from the members' own records, and the series may have further members that aren't given here. A pair of members is compared in the methods that have both. The methods disagree on it if two put it in opposite orders, each by more than any stated margin, and it's otherwise too close to tell if one is within that margin. Signs are counted likewise. A percentage is null where the mean size is within the margin. Agreement between methods doesn't show that they're right.", "quantities": [{"quantity": "Hf 4f7/2 binding energy from the clean face's vacuum level, in eV", "methods_and_checks": ["Plane-wave PAW DFT in VASP 6.6.1, as the difference of total energies with and without a core hole, corrected on a surface for the hole's periodic images. Each functional takes the same structure, which r²SCAN+rVV10 in our DFT code relaxed, mostly from a learned potential's proposal. Each element's binding energies are tied to one measured line, so the functionals' agreement on their size shows little, and it's their changes between members that test them. The runs have a frozen core, and on our test molecules r²SCAN's 2p shifts of Al, Si, P and S were on average 6 to 7% larger than all-electron PySCF's, by up to 0.6 eV, and some metals' were off by as large a share or more. A small shift whose initial- and final-state parts nearly cancel can be off by a larger one. A member with unlike atoms of an element gives the sort that its note names. Unless the quantity names an element, that atom can be of another element from one member to the next, as the one that binds comes first. Outside metals each face has its own zero, its vacuum level, so a change of binding energy between faces includes that of their potentials, and spectra wouldn't show it as it stands. Members can differ in their site and coverage, and their own records have the known errors."], "members": [{"member": "hydroxylated α-Al₂O₃(0001), with 15.3 bridging OH per nm²", "note": "4f7/2 of Hf in Hf(OEt)4, bonded to 4 O, and to O of the surface; its sort is unchecked against measurements", "r²SCAN": 20.87, "HSE06": 20.87, "PBEsol": 20.53}, {"member": "α-cristobalite SiO₂(101) with 4.9 single silanols per nm²", "note": "4f7/2 of Hf in Hf(OEt)4, bonded to 4 O, and to 2 O of the surface; its sort is unchecked against measurements", "r²SCAN": 21.72, "HSE06": 21.75, "PBEsol": 21.36}], "agreement": {"margin": 0.1, "all methods": {"on_each_member's_sign": {"agree": 2, "disagree": 0}, "on_each_pair's_order": {"agree": 1, "disagree": 0}}, "HSE06 against r²SCAN": {"on_each_member's_sign": {"agree": 2, "disagree": 0}, "on_each_pair's_order": {"agree": 1, "disagree": 0}, "mean_difference": 0.015, "mean_absolute_difference_as_percent_of_the_mean_size": 0.1, "mean_absolute_difference_in_changes_between_members_as_percent_of_their_mean_size": 3.5}, "PBEsol against r²SCAN": {"on_each_member's_sign": {"agree": 2, "disagree": 0}, "on_each_pair's_order": {"agree": 1, "disagree": 0}, "mean_difference": -0.35, "mean_absolute_difference_as_percent_of_the_mean_size": 1.6, "mean_absolute_difference_in_changes_between_members_as_percent_of_their_mean_size": 2.4}}}, {"quantity": "shift from free Hf(OEt)4's Hf bonded to 4 O, in eV", "methods_and_checks": ["Plane-wave PAW DFT in VASP 6.6.1, as the difference of total energies with and without a core hole, corrected on a surface for the hole's periodic images. Each functional takes the same structure, which r²SCAN+rVV10 in our DFT code relaxed, mostly from a learned potential's proposal. Each element's binding energies are tied to one measured line, so the functionals' agreement on their size shows little, and it's their changes between members that test them. The runs have a frozen core, and on our test molecules r²SCAN's 2p shifts of Al, Si, P and S were on average 6 to 7% larger than all-electron PySCF's, by up to 0.6 eV, and some metals' were off by as large a share or more. A small shift whose initial- and final-state parts nearly cancel can be off by a larger one. A member with unlike atoms of an element gives the sort that its note names. Unless the quantity names an element, that atom can be of another element from one member to the next, as the one that binds comes first. Outside metals each face has its own zero, its vacuum level, so a change of binding energy between faces includes that of their potentials, and spectra wouldn't show it as it stands. Members can differ in their site and coverage, and their own records have the known errors."], "members": [{"member": "hydroxylated α-Al₂O₃(0001), with 15.3 bridging OH per nm²", "note": "4f7/2 of Hf in Hf(OEt)4, bonded to 4 O, and to O of the surface; counted from free Hf(OEt)4's Hf bonded to 4 O; its sort is unchecked against measurements", "r²SCAN": -0.49, "HSE06": -0.5, "PBEsol": -0.5}, {"member": "α-cristobalite SiO₂(101) with 4.9 single silanols per nm²", "note": "4f7/2 of Hf in Hf(OEt)4, bonded to 4 O, and to 2 O of the surface; counted from free Hf(OEt)4's Hf bonded to 4 O; its sort is unchecked against measurements", "r²SCAN": 0.37, "HSE06": 0.38, "PBEsol": 0.33}], "agreement": {"margin": 0.1, "all methods": {"on_each_member's_sign": {"agree": 2, "disagree": 0}, "on_each_pair's_order": {"agree": 1, "disagree": 0}}, "HSE06 against r²SCAN": {"on_each_member's_sign": {"agree": 2, "disagree": 0}, "on_each_pair's_order": {"agree": 1, "disagree": 0}, "mean_difference": 0.0, "mean_absolute_difference_as_percent_of_the_mean_size": 2.3, "mean_absolute_difference_in_changes_between_members_as_percent_of_their_mean_size": 2.3}, "PBEsol against r²SCAN": {"on_each_member's_sign": {"agree": 2, "disagree": 0}, "on_each_pair's_order": {"agree": 1, "disagree": 0}, "mean_difference": -0.025, "mean_absolute_difference_as_percent_of_the_mean_size": 5.8, "mean_absolute_difference_in_changes_between_members_as_percent_of_their_mean_size": 3.5}}}, {"quantity": "O 1s binding energy from the clean face's vacuum level, in eV", "methods_and_checks": ["Plane-wave PAW DFT in VASP 6.6.1, as the difference of total energies with and without a core hole, corrected on a surface for the hole's periodic images. Each functional takes the same structure, which r²SCAN+rVV10 in our DFT code relaxed, mostly from a learned potential's proposal. Each element's binding energies are tied to one measured line, so the functionals' agreement on their size shows little, and it's their changes between members that test them. The runs have a frozen core, and on our test molecules r²SCAN's 2p shifts of Al, Si, P and S were on average 6 to 7% larger than all-electron PySCF's, by up to 0.6 eV, and some metals' were off by as large a share or more. A small shift whose initial- and final-state parts nearly cancel can be off by a larger one. A member with unlike atoms of an element gives the sort that its note names. Unless the quantity names an element, that atom can be of another element from one member to the next, as the one that binds comes first. Outside metals each face has its own zero, its vacuum level, so a change of binding energy between faces includes that of their potentials, and spectra wouldn't show it as it stands. Members can differ in their site and coverage, and their own records have the known errors."], "members": [{"member": "hydroxylated α-Al₂O₃(0001), with 15.3 bridging OH per nm²", "note": "1s of O in Hf(OEt)4, bonded to C and Hf; its sort is unchecked against measurements", "r²SCAN": 535.79, "HSE06": 535.75, "PBEsol": 535.93}, {"member": "α-cristobalite SiO₂(101) with 4.9 single silanols per nm²", "note": "1s of O in Hf(OEt)4, bonded to C and Hf; its sort is unchecked against measurements", "r²SCAN": 536.44, "HSE06": 536.41, "PBEsol": 536.55}], "agreement": {"margin": 0.1, "all methods": {"on_each_member's_sign": {"agree": 2, "disagree": 0}, "on_each_pair's_order": {"agree": 1, "disagree": 0}}, "HSE06 against r²SCAN": {"on_each_member's_sign": {"agree": 2, "disagree": 0}, "on_each_pair's_order": {"agree": 1, "disagree": 0}, "mean_difference": -0.035, "mean_absolute_difference_as_percent_of_the_mean_size": 0.0, "mean_absolute_difference_in_changes_between_members_as_percent_of_their_mean_size": 1.5}, "PBEsol against r²SCAN": {"on_each_member's_sign": {"agree": 2, "disagree": 0}, "on_each_pair's_order": {"agree": 1, "disagree": 0}, "mean_difference": 0.125, "mean_absolute_difference_as_percent_of_the_mean_size": 0.0, "mean_absolute_difference_in_changes_between_members_as_percent_of_their_mean_size": 4.6}}}, {"quantity": "shift from free Hf(OEt)4's O bonded to C and Hf, in eV", "methods_and_checks": ["Plane-wave PAW DFT in VASP 6.6.1, as the difference of total energies with and without a core hole, corrected on a surface for the hole's periodic images. Each functional takes the same structure, which r²SCAN+rVV10 in our DFT code relaxed, mostly from a learned potential's proposal. Each element's binding energies are tied to one measured line, so the functionals' agreement on their size shows little, and it's their changes between members that test them. The runs have a frozen core, and on our test molecules r²SCAN's 2p shifts of Al, Si, P and S were on average 6 to 7% larger than all-electron PySCF's, by up to 0.6 eV, and some metals' were off by as large a share or more. A small shift whose initial- and final-state parts nearly cancel can be off by a larger one. A member with unlike atoms of an element gives the sort that its note names. Unless the quantity names an element, that atom can be of another element from one member to the next, as the one that binds comes first. Outside metals each face has its own zero, its vacuum level, so a change of binding energy between faces includes that of their potentials, and spectra wouldn't show it as it stands. Members can differ in their site and coverage, and their own records have the known errors."], "members": [{"member": "hydroxylated α-Al₂O₃(0001), with 15.3 bridging OH per nm²", "note": "1s of O in Hf(OEt)4, bonded to C and Hf; counted from free Hf(OEt)4's O bonded to C and Hf (the mean of 4 such atoms, at 536.63 eV in r²SCAN, which lie from 536.56 to 536.74); its sort is unchecked against measurements", "r²SCAN": -0.83, "HSE06": -0.86, "PBEsol": -0.81}, {"member": "α-cristobalite SiO₂(101) with 4.9 single silanols per nm²", "note": "1s of O in Hf(OEt)4, bonded to C and Hf; counted from free Hf(OEt)4's O bonded to C and Hf (the mean of 4 such atoms, at 536.63 eV in r²SCAN, which lie from 536.56 to 536.74); its sort is unchecked against measurements", "r²SCAN": -0.19, "HSE06": -0.2, "PBEsol": -0.19}], "agreement": {"margin": 0.1, "all methods": {"on_each_member's_sign": {"agree": 2, "disagree": 0}, "on_each_pair's_order": {"agree": 1, "disagree": 0}}, "HSE06 against r²SCAN": {"on_each_member's_sign": {"agree": 2, "disagree": 0}, "on_each_pair's_order": {"agree": 1, "disagree": 0}, "mean_difference": -0.02, "mean_absolute_difference_as_percent_of_the_mean_size": 3.9, "mean_absolute_difference_in_changes_between_members_as_percent_of_their_mean_size": 3.1}, "PBEsol against r²SCAN": {"on_each_member's_sign": {"agree": 2, "disagree": 0}, "on_each_pair's_order": {"agree": 1, "disagree": 0}, "mean_difference": 0.01, "mean_absolute_difference_as_percent_of_the_mean_size": 2.0, "mean_absolute_difference_in_changes_between_members_as_percent_of_their_mean_size": 3.1}}}, {"quantity": "C 1s binding energy from the clean face's vacuum level, in eV", "methods_and_checks": ["Plane-wave PAW DFT in VASP 6.6.1, as the difference of total energies with and without a core hole, corrected on a surface for the hole's periodic images. Each functional takes the same structure, which r²SCAN+rVV10 in our DFT code relaxed, mostly from a learned potential's proposal. Each element's binding energies are tied to one measured line, so the functionals' agreement on their size shows little, and it's their changes between members that test them. The runs have a frozen core, and on our test molecules r²SCAN's 2p shifts of Al, Si, P and S were on average 6 to 7% larger than all-electron PySCF's, by up to 0.6 eV, and some metals' were off by as large a share or more. A small shift whose initial- and final-state parts nearly cancel can be off by a larger one. A member with unlike atoms of an element gives the sort that its note names. Unless the quantity names an element, that atom can be of another element from one member to the next, as the one that binds comes first. Outside metals each face has its own zero, its vacuum level, so a change of binding energy between faces includes that of their potentials, and spectra wouldn't show it as it stands. Members can differ in their site and coverage, and their own records have the known errors."], "members": [{"member": "hydroxylated α-Al₂O₃(0001), with 15.3 bridging OH per nm²", "note": "1s of C in Hf(OEt)4, bonded to 2 H, O and C; its sort is unchecked against measurements", "r²SCAN": 290.94, "HSE06": 290.96, "PBEsol": 290.92}, {"member": "α-cristobalite SiO₂(101) with 4.9 single silanols per nm²", "note": "1s of C in Hf(OEt)4, bonded to 2 H, O and C; its sort is unchecked against measurements", "r²SCAN": 291.56, "HSE06": 291.59, "PBEsol": 291.55}], "agreement": {"margin": 0.1, "all methods": {"on_each_member's_sign": {"agree": 2, "disagree": 0}, "on_each_pair's_order": {"agree": 1, "disagree": 0}}, "HSE06 against r²SCAN": {"on_each_member's_sign": {"agree": 2, "disagree": 0}, "on_each_pair's_order": {"agree": 1, "disagree": 0}, "mean_difference": 0.025, "mean_absolute_difference_as_percent_of_the_mean_size": 0.0, "mean_absolute_difference_in_changes_between_members_as_percent_of_their_mean_size": 1.6}, "PBEsol against r²SCAN": {"on_each_member's_sign": {"agree": 2, "disagree": 0}, "on_each_pair's_order": {"agree": 1, "disagree": 0}, "mean_difference": -0.015, "mean_absolute_difference_as_percent_of_the_mean_size": 0.0, "mean_absolute_difference_in_changes_between_members_as_percent_of_their_mean_size": 1.6}}}, {"quantity": "shift from free Hf(OEt)4's C bonded to 2 H, O and C, in eV", "methods_and_checks": ["Plane-wave PAW DFT in VASP 6.6.1, as the difference of total energies with and without a core hole, corrected on a surface for the hole's periodic images. Each functional takes the same structure, which r²SCAN+rVV10 in our DFT code relaxed, mostly from a learned potential's proposal. Each element's binding energies are tied to one measured line, so the functionals' agreement on their size shows little, and it's their changes between members that test them. The runs have a frozen core, and on our test molecules r²SCAN's 2p shifts of Al, Si, P and S were on average 6 to 7% larger than all-electron PySCF's, by up to 0.6 eV, and some metals' were off by as large a share or more. A small shift whose initial- and final-state parts nearly cancel can be off by a larger one. A member with unlike atoms of an element gives the sort that its note names. Unless the quantity names an element, that atom can be of another element from one member to the next, as the one that binds comes first. Outside metals each face has its own zero, its vacuum level, so a change of binding energy between faces includes that of their potentials, and spectra wouldn't show it as it stands. Members can differ in their site and coverage, and their own records have the known errors."], "members": [{"member": "hydroxylated α-Al₂O₃(0001), with 15.3 bridging OH per nm²", "note": "1s of C in Hf(OEt)4, bonded to 2 H, O and C; counted from free Hf(OEt)4's C bonded to 2 H, O and C; its sort is unchecked against measurements", "r²SCAN": -0.91, "HSE06": -0.93, "PBEsol": -0.93}, {"member": "α-cristobalite SiO₂(101) with 4.9 single silanols per nm²", "note": "1s of C in Hf(OEt)4, bonded to 2 H, O and C; counted from free Hf(OEt)4's C bonded to 2 H, O and C; its sort is unchecked against measurements", "r²SCAN": -0.29, "HSE06": -0.31, "PBEsol": -0.3}], "agreement": {"margin": 0.1, "all methods": {"on_each_member's_sign": {"agree": 2, "disagree": 0}, "on_each_pair's_order": {"agree": 1, "disagree": 0}}, "HSE06 against r²SCAN": {"on_each_member's_sign": {"agree": 2, "disagree": 0}, "on_each_pair's_order": {"agree": 1, "disagree": 0}, "mean_difference": -0.02, "mean_absolute_difference_as_percent_of_the_mean_size": 3.3, "mean_absolute_difference_in_changes_between_members_as_percent_of_their_mean_size": 0.0}, "PBEsol against r²SCAN": {"on_each_member's_sign": {"agree": 2, "disagree": 0}, "on_each_pair's_order": {"agree": 1, "disagree": 0}, "mean_difference": -0.015, "mean_absolute_difference_as_percent_of_the_mean_size": 2.5, "mean_absolute_difference_in_changes_between_members_as_percent_of_their_mean_size": 1.6}}}, {"quantity": "shift from free Hf(OEt)4's C bonded to 3 H and C, in eV", "methods_and_checks": ["Plane-wave PAW DFT in VASP 6.6.1, as the difference of total energies with and without a core hole, corrected on a surface for the hole's periodic images. Each functional takes the same structure, which r²SCAN+rVV10 in our DFT code relaxed, mostly from a learned potential's proposal. Each element's binding energies are tied to one measured line, so the functionals' agreement on their size shows little, and it's their changes between members that test them. The runs have a frozen core, and on our test molecules r²SCAN's 2p shifts of Al, Si, P and S were on average 6 to 7% larger than all-electron PySCF's, by up to 0.6 eV, and some metals' were off by as large a share or more. A small shift whose initial- and final-state parts nearly cancel can be off by a larger one. A member with unlike atoms of an element gives the sort that its note names. Unless the quantity names an element, that atom can be of another element from one member to the next, as the one that binds comes first. Outside metals each face has its own zero, its vacuum level, so a change of binding energy between faces includes that of their potentials, and spectra wouldn't show it as it stands. Members can differ in their site and coverage, and their own records have the known errors."], "members": [{"member": "hydroxylated α-Al₂O₃(0001), with 15.3 bridging OH per nm²", "note": "1s of C in Hf(OEt)4, bonded to 3 H and C; counted from free Hf(OEt)4's C bonded to 3 H and C; its sort is unchecked against measurements", "r²SCAN": -0.84, "HSE06": -0.85, "PBEsol": -0.86}, {"member": "α-cristobalite SiO₂(101) with 4.9 single silanols per nm²", "note": "1s of C in Hf(OEt)4, bonded to 3 H and C; counted from free Hf(OEt)4's C bonded to 3 H and C; its sort is unchecked against measurements", "r²SCAN": -0.41, "HSE06": -0.43, "PBEsol": -0.44}], "agreement": {"margin": 0.1, "all methods": {"on_each_member's_sign": {"agree": 2, "disagree": 0}, "on_each_pair's_order": {"agree": 1, "disagree": 0}}, "HSE06 against r²SCAN": {"on_each_member's_sign": {"agree": 2, "disagree": 0}, "on_each_pair's_order": {"agree": 1, "disagree": 0}, "mean_difference": -0.015, "mean_absolute_difference_as_percent_of_the_mean_size": 2.4, "mean_absolute_difference_in_changes_between_members_as_percent_of_their_mean_size": 2.3}, "PBEsol against r²SCAN": {"on_each_member's_sign": {"agree": 2, "disagree": 0}, "on_each_pair's_order": {"agree": 1, "disagree": 0}, "mean_difference": -0.025, "mean_absolute_difference_as_percent_of_the_mean_size": 4.0, "mean_absolute_difference_in_changes_between_members_as_percent_of_their_mean_size": 2.3}}}, {"quantity": "shift from the substrate's own line, of a surface atom that the species has changed, in eV", "methods_and_checks": ["Plane-wave PAW DFT in VASP 6.6.1, as the difference of total energies with and without a core hole, corrected on a surface for the hole's periodic images. Each functional takes the same structure, which r²SCAN+rVV10 in our DFT code relaxed, mostly from a learned potential's proposal. Each element's binding energies are tied to one measured line, so the functionals' agreement on their size shows little, and it's their changes between members that test them. The runs have a frozen core, and on our test molecules r²SCAN's 2p shifts of Al, Si, P and S were on average 6 to 7% larger than all-electron PySCF's, by up to 0.6 eV, and some metals' were off by as large a share or more. A small shift whose initial- and final-state parts nearly cancel can be off by a larger one. A member with unlike atoms of an element gives the sort that its note names. Unless the quantity names an element, that atom can be of another element from one member to the next, as the one that binds comes first. Outside metals each face has its own zero, its vacuum level, so a change of binding energy between faces includes that of their potentials, and spectra wouldn't show it as it stands. Members can differ in their site and coverage, and their own records have the known errors."], "members": [{"member": "hydroxylated α-Al₂O₃(0001), with 15.3 bridging OH per nm²", "note": "1s of surface O bonded to H and 2 Al, and to Hf of the species; its sort is unchecked against measurements", "r²SCAN": 1.84, "HSE06": 1.87, "PBEsol": 1.69}, {"member": "α-cristobalite SiO₂(101) with 4.9 single silanols per nm²", "note": "1s of surface O bonded to H and Si, and to Hf of the species; the mean of 1 at 0.09 and 1 at 1.29 in r²SCAN; its sort is unchecked against measurements", "r²SCAN": 0.69, "HSE06": 0.71, "PBEsol": 0.63}], "agreement": {"margin": 0.1, "all methods": {"on_each_member's_sign": {"agree": 2, "disagree": 0}, "on_each_pair's_order": {"agree": 1, "disagree": 0}}, "HSE06 against r²SCAN": {"on_each_member's_sign": {"agree": 2, "disagree": 0}, "on_each_pair's_order": {"agree": 1, "disagree": 0}, "mean_difference": 0.025, "mean_absolute_difference_as_percent_of_the_mean_size": 2.0, "mean_absolute_difference_in_changes_between_members_as_percent_of_their_mean_size": 0.9}, "PBEsol against r²SCAN": {"on_each_member's_sign": {"agree": 2, "disagree": 0}, "on_each_pair's_order": {"agree": 1, "disagree": 0}, "mean_difference": -0.105, "mean_absolute_difference_as_percent_of_the_mean_size": 8.3, "mean_absolute_difference_in_changes_between_members_as_percent_of_their_mean_size": 7.8}}}]}